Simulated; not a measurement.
{"formula": "WO3", "space_group": "P6/mmm", "property": "elastic stiffness", "method": {"name": "r²SCAN, from the stresses under strains of about 1% with the atoms relaxed, at 0 K", "program": "dft", "known_error": "In our tests of r²SCAN on semiconductors and insulators without moments, the bulk modulus was typically 6% from the measured one (167 crystals), and the shear modulus 4%, mostly too high (57)."}, "notes": ["The constants are the independent ones, in Voigt's notation, with x along a and y in the plane of a and b.", "The first three moduli are a polycrystal's, as Hill's means of Reuss's and Voigt's bounds, and they give the sound speeds and the Debye temperature. The hydrostatic bulk modulus is a single crystal's, in the limit of zero pressure. The minimum conductivity is Cahill's estimate of what vibrations alone would carry in the same solid fully disordered, at high temperature, and isn't the crystal's.", "An elastically stable crystal can still have unstable vibrations.", "The values leave out spin–orbit coupling."], "caution": "The crystal's structure or ground state is in some doubt; see the notes after the results.", "values": {"bulk_modulus_GPa": 194, "shear_modulus_GPa": 123, "young_modulus_GPa": 304, "poisson_ratio": 0.24, "elastically_stable": true, "elastic_constants_GPa": {"C11": 406, "C12": 96.3, "C13": 35.6, "C33": 614, "C44": 64.8}, "density_g_per_cm3": 6.45, "hydrostatic_bulk_modulus_GPa": 193, "bulk_modulus_bounds_GPa": [193, 196], "shear_modulus_bounds_GPa": [105, 141], "universal_anisotropy_index": 1.7, "bulk_over_shear_modulus": 1.58, "young_moduli_along_x_y_z_GPa": [382, 382, 609], "linear_compressibilities_along_x_y_z_per_TPa": [1.89, 1.89, 1.41], "longitudinal_sound_speed_km_per_s": 7.45, "transverse_sound_speed_km_per_s": 4.36, "mean_sound_speed_km_per_s": 4.84, "debye_temperature_K": 585, "minimum_lattice_thermal_conductivity_W_per_m_K": 1.5}, "measured": ["Measured on WO3 (phase not stated): Debye temperature 380 K (1 to 55 K, calorimetric, heat capacity).", "Measured on WO3 (P21/c): bulk modulus 27 GPa.", "Measured on WO3 (P21/c): density 7.16 g/cm³ (specific gravity).", "Measured on WO3 (P21/c): density 7.16 g/cm³.", "Measured on WO3 (P21/c): density 7.16 g/cm³ (crystalline, approximate)."], "structure": {"cell": {"a": 7.381, "c": 3.797}, "sites": [["W", "3f", 0.5, 0, 0], ["O", "3g", 0.5, 0, 0.5], ["O", "6l", 0.2142, 0.4284, 0]], "relaxed_in": "r²SCAN", "starting_structure": "a calculated one from the Materials Project"}, "ground_state": {"method": "r²SCAN", "program": "dft", "energy_above_hull_meV_per_atom": 48, "magnetic_order": "none"}, "notes_on_the_results": {"notes": ["The remaining notes are on the crystal's structure and ground state.", "The crystal lies 48 meV per atom above another structure of this formula, a measured one (COD 2106293) in space group P-1.", "At its size, the gap in r²SCAN is typically 20 to 40% too narrow, by our tests, and can be under half the real one."]}, "run_times": {"this_property": ["r²SCAN relaxation in a fixed cell for the elastic constants, 5 runs (12 atoms, 396 k-points): from 7 s (3 steps) to 18 s (4 steps) on 16 vCPUs, summing to 55 s."]}}